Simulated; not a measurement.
{"formula": "Sr2MgAg3Al4", "space_group": "P-4m2", "property": "optical response and colour of a metal", "method": {"name": "r²SCAN", "program": "dft", "known_error": "In our tests on 21 metals, its reflectance near 633 nm missed the measured one by 4 percentage points in the median, but by 19 to 28 in copper, TiN and AuAl₂, and in an earlier test by 38 in VN."}, "notes": ["The spectrum is that of independent particles, without local fields or spin–orbit coupling. The free electrons' damping isn't calculated, but taken as 0.1 eV. The transitions between bands are smeared by 0.1 eV, and their lifetimes, which would smooth peaks and dips, are left out.", "A reflectance is a flat surface's at normal incidence, and the colour is that of its mirror reflection in daylight. They and ε are means over polarisations. The film is free-standing and has that mean ε, and the sunlight is AM1.5G. The sphere is far smaller than the wavelength, and a value for a range is a mean over photon energy. The dip is the lowest clear local minimum from 390 to 750 nm, and its place is only rough.", "r²SCAN puts the filled d bands of Ag too high, so any transitions from them begin too low, in a true metal by some tenths of an eV.", "The lowest plasmon is taken as the first energy at which ε₁ rises through zero with an ε₂ under 2, or under 5 if that zero is sharp. The strongest peak of energy loss can lie far higher. Over 8 eV ε₁ often grazes zero, so the plasmon can be many eV wide, and another zero could have counted. Its energy hasn't been tested against measurement."], "values": {"unscreened_plasma_energy_of_free_electrons_eV": 5.47, "least_unscreened_plasma_energy_over_polarisations_eV": 4.6, "polarisation_of_plasmon_and_onset": "across c", "lowest_plasmon_eV": 10.99, "interband_onset_eV": null, "reflectance_percent": {"450 nm": 44, "550 nm": 71, "633 nm": 72, "650 nm": 72}, "permittivity_at_633_nm": {"ε1": -13, "ε2": 12}, "dip_in_reflectance": {"wavelength_nm": 460, "reflectance_percent": 43}, "interband_ε2": {"0.5 eV": 67, "0.75 eV": 33, "1 eV": 19, "1.25 eV": 17, "1.5 eV": 18, "2 eV": 11, "3 eV": 7.7, "5 eV": 3.7}, "plasmonic_quality_−ε1/ε2_at_633_nm": 1.0, "colour_CIELAB": {"L*": 86, "a*": -4, "b*": 22, "C*": 22}, "sunlight_absorbed_by_an_opaque_piece_percent": 30, "daylight_through_a_10_nm_film_percent": 41, "width_of_hyperbolic_range_eV": 0.0, "absorption_of_a_small_sphere_in_water_um2_per_um3": {"400 to 700 nm": 29, "700 to 1350 nm": 4.8}, "mean_interband_ε2_from_800_to_2500_nm": 27}, "structure": {"cell": {"a": 4.437, "c": 11.494}, "sites": [["Sr", "2g", 0, 0.5, 0.2574], ["Mg", "1a", 0, 0, 0], ["Ag", "1b", 0.5, 0.5, 0], ["Ag", "2g", 0, 0.5, 0.6272], ["Al", "1c", 0.5, 0.5, 0.5], ["Al", "1d", 0, 0, 0.5], ["Al", "2g", 0, 0.5, 0.8561]], "relaxed_in": "r²SCAN", "starting_structure": "a calculated one from the Alexandria database"}, "ground_state": {"method": "r²SCAN", "program": "dft", "energy_above_hull_meV_per_atom": 67, "magnetic_order": "none"}, "notes_on_the_results": {"notes": ["The free electrons' plasma energy is 5.47 eV (5.9 across c and 4.6 along c). The plasmon is given for light polarised across c, where the crystal conducts best. With the transitions between bands, the lowest plasmon lies at 10.99 eV, where that polarisation's ε₁ rises through zero and ε₂, with the free electrons' part, is 0.93.", "Up to 8 eV, the mean ε₂ of the transitions between bands has a local peak of 9.1 at 3.6 eV. For light polarised across c, the ε₂ of the transitions between bands is already over 1 at 0.3 eV, the lowest energy that is looked at, so no onset is given. A clear window, in which it stays under 1 just above the plasmon, is looked for only where the plasmon lies under 5 eV.", "At 633 nm, depending on the polarisation, it reflects 71% across c and 76% along c, a contrast of 6 points by the unrounded values.", "Between 0.5 and 5 eV, a small sphere of it in water absorbs with its most prominent peak at 2.49 eV, where its cross-section for each volume is 53 μm² per μm³ and ε is −3.5 + 3.1i for the polarisation that absorbs most. By 5 eV that cross-section has risen further, to 132. The sphere's plasmon needs ε₁ near −3.5 and a small ε₂.", "From 3.13 eV to 3.58 eV, ε₁ is negative for one polarisation and positive for another, and that is the widest of several such stretches. But to count as hyperbolic it has to be larger in size than ε₂ in both, and no such range is 0.05 eV wide. Within that stretch it comes nearest at 3.40 eV, where ε is −3.0 + 7.7i across c and 2.3 + 8.6i along c."]}, "run_times": {"this_property": ["r²SCAN single point with independent-particle optics (10 atoms, 256 k-points, 128-point k-mesh for the optics, 127 bands, k·p interpolation between the k-points): 1.7 min on 4 vCPUs (AMD EPYC)."]}}